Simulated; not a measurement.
{"formula": "NbVMn4", "space_group": "F-43m", "property": "optical response and colour of a metal", "method": {"name": "r²SCAN", "program": "dft", "known_error": "In our tests on 21 metals, its reflectance near 633 nm missed the measured one by 4 percentage points in the median, but by 19 to 28 in copper, TiN and AuAl₂, and in an earlier test by 38 in VN."}, "notes": ["The spectrum is that of independent particles, without local fields or spin–orbit coupling. The free electrons' damping isn't calculated, but taken as 0.1 eV. The transitions between bands are smeared by 0.1 eV, and their lifetimes, which would smooth peaks and dips, are left out.", "A reflectance is a flat surface's at normal incidence, and the colour is that of its mirror reflection in daylight. They and ε are means over polarisations. The film is free-standing and has that mean ε, and the sunlight is AM1.5G. The sphere is far smaller than the wavelength, and a value for a range is a mean over photon energy.", "These are the figures of the magnetic order that is given, and can change much with that order. The plasma energy and colour can be far off if the moments are false. Its magnetic order, with its orbitals, has less symmetry than the structure, and so adds to any difference between polarisations. Domains, or warmth, would average that part out.", "The lowest plasmon is taken as the first energy at which ε₁ rises through zero with an ε₂ under 2, or under 5 if that zero is sharp. The strongest peak of energy loss can lie far higher. Over 8 eV ε₁ often grazes zero, so the plasmon can be many eV wide, and another zero could have counted. Its energy hasn't been tested against measurement.", "The remaining notes are on the crystal's structure and ground state.", "r²SCAN can give a metal moments that are too large, or that the real one lacks, and can choose the wrong order."], "caution": "The crystal's structure or ground state is in some doubt; see the notes after the results.", "structure": {"cell": {"a": 6.918}, "sites": [["Nb", "4a", 0, 0, 0], ["V", "4c", 0.25, 0.25, 0.25], ["Mn", "16e", 0.6239, 0.6239, 0.6239]], "relaxed_in": "r²SCAN", "starting_structure": "a calculated one from the Alexandria database"}, "values": {"unscreened_plasma_energy_of_free_electrons_eV": 1.73, "lowest_plasmon_eV": 9.81, "interband_onset_eV": null, "reflectance_percent": {"450 nm": 58, "550 nm": 59, "633 nm": 59, "650 nm": 59}, "permittivity_at_633_nm": {"ε1": 2.9, "ε2": 31}, "interband_ε2": {"0.5 eV": 97, "0.75 eV": 74, "1 eV": 61, "1.25 eV": 45, "1.5 eV": 35, "2 eV": 31, "3 eV": 20, "5 eV": 10}, "colour_CIELAB": {"L*": 81, "a*": 0, "b*": 0, "C*": 0}, "sunlight_absorbed_by_an_opaque_piece_percent": 38, "daylight_through_a_10_nm_film_percent": 15, "width_of_hyperbolic_range_eV": null, "absorption_of_a_small_sphere_in_water_um2_per_um3": {"400 to 700 nm": 10, "700 to 1350 nm": 3.6}, "mean_interband_ε2_from_800_to_2500_nm": 59}, "ground_state": {"method": "r²SCAN", "program": "dft", "energy_above_hull_meV_per_atom": 148, "magnetic_order": "antiferromagnetic"}, "notes_on_the_results": {"notes": ["The mean ε₁ first rises through zero at 1.61 eV, but with an ε₂ of 32 that is too damped to count as a plasmon. The lowest zero that is sharp, or has little loss, is the plasmon at 9.81 eV.", "The mean ε₂ of the transitions between bands is already over 1 at 0.3 eV, the lowest energy that is looked at, so no onset is given. A clear window, in which it stays under 1 just above the plasmon, is looked for only where the plasmon lies under 5 eV.", "The absorption of a small sphere of it in water has no strong, clear peak between 0.5 and 5 eV, but rises to 48 μm² per μm³ by 5 eV. The sphere's plasmon needs ε₁ near −3.5 and a small ε₂.", "From 1.46 eV to 1.77 eV, ε₁ is negative for one polarisation and positive for another, and that is the widest of several such stretches. But to count as hyperbolic it has to be larger in size than ε₂ in both, and no such range is 0.05 eV wide. Within that stretch it comes nearest at 1.66 eV, where ε is −3.3 + 32i along c and 3.2 + 30i along a.", "The order of its spins splits polarisations that the structure makes alike, so its contrast between polarisations and any hyperbolic range may owe something to that order, and aren't given as values.", "The remaining notes are on the crystal's structure and ground state.", "In its magnetic order, a distortion shifts atoms by up to 0.04 Å, which is averaged out in the structure that is given."]}, "run_times": {"this_property": ["r²SCAN single point with independent-particle optics (12 atoms, 500 k-points, 199 bands, k·p interpolation between the k-points, spin-polarised): 2.8 min on 16 vCPUs (Intel Xeon)."]}}